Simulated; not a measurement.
{"formula": "DyCu3Ga2", "space_group": "P6/mmm", "property": "optical response and colour of a metal", "method": {"name": "r²SCAN", "program": "our DFT code", "known_error": "In our tests on 21 metals, its reflectance near 633 nm missed the measured one by 4 percentage points in the median, but by 19 to 28 in copper, TiN and AuAl₂, and in an earlier test by 38 in VN."}, "notes": ["The spectrum is that of independent particles, without local fields or spin–orbit coupling. The free electrons' damping isn't calculated, but taken as 0.1 eV. The transitions between bands are smeared by 0.1 eV, and their lifetimes, which would smooth peaks and dips, are left out.", "A reflectance is a flat surface's at normal incidence, and the colour is that of its mirror reflection in daylight. They and ε are means over polarisations. The film is free-standing and has that mean ε, and the sunlight is AM1.5G. The sphere is far smaller than the wavelength, and a value for a range is a mean over photon energy. The dip is the lowest clear local minimum from 390 to 750 nm, and its place is only rough.", "r²SCAN puts the filled d bands of Cu too high, so any transitions from them begin too low, in a true metal by some tenths of an eV. The 4f electrons of Dy are held in the core, so every transition from or to them is missing.", "The lowest plasmon is taken as the first energy at which ε₁ rises through zero with an ε₂ under 2, or under 5 if that zero is sharp. The strongest peak of energy loss can lie far higher. Over 8 eV ε₁ often grazes zero, so the plasmon can be many eV wide, and another zero could have counted. Its energy hasn't been tested against measurement.", "The remaining notes are on the crystal's structure and ground state.", "A real form can lie above another if it is made at high pressure or temperature. DFT can also misrank two forms, as r²SCAN puts rutile above anatase, and hcp Co above bcc.", "Dy is calculated as trivalent, with its 4f electrons held in the core, so their moment and levels are left out. Its PAW file is pslibrary's, regenerated with an added f projector that was set by agreement with VASP."], "structure": {"cell": {"a": 5.24, "c": 3.925}, "sites": [["Dy", "1a", 0, 0, 0], ["Cu", "3g", 0.5, 0, 0.5], ["Ga", "2c", "1/3", "2/3", 0]], "relaxed_in": "r²SCAN", "starting_structure": "a calculated one from the Materials Project"}, "values": {"unscreened_plasma_energy_of_free_electrons_eV": 5.3, "least_unscreened_plasma_energy_over_polarisations_eV": 5.0, "polarisation_of_plasmon_and_onset": "along c", "lowest_plasmon_eV": 14.81, "interband_onset_eV": null, "reflectance_percent": {"450 nm": 39, "550 nm": 52, "633 nm": 57, "650 nm": 58}, "permittivity_at_633_nm": {"ε1": -4.5, "ε2": 14}, "dip_in_reflectance": {"wavelength_nm": 450, "reflectance_percent": 39}, "interband_ε2": {"0.5 eV": 88, "0.75 eV": 41, "1 eV": 22, "1.25 eV": 16, "1.5 eV": 18, "2 eV": 14, "3 eV": 12, "5 eV": 7.6}, "plasmonic_quality_−ε1/ε2_at_633_nm": 0.31, "colour_CIELAB": {"L*": 77, "a*": 0, "b*": 11, "C*": 11}, "sunlight_absorbed_by_an_opaque_piece_percent": 38, "daylight_through_a_10_nm_film_percent": 33, "width_of_hyperbolic_range_eV": 0.0, "absorption_of_a_small_sphere_in_water_um2_per_um3": {"400 to 700 nm": 21, "700 to 1350 nm": 6.2}, "mean_interband_ε2_from_800_to_2500_nm": 33}, "ground_state": {"method": "r²SCAN", "program": "our DFT code", "energy_above_hull_meV_per_atom": 68, "magnetic_order_without_4f_moments": "none"}, "notes_on_the_results": {"notes": ["The free electrons' plasma energy is 5.30 eV (5.0 across c and 5.8 along c). The plasmon is given for light polarised along c, where the crystal conducts best. That polarisation's ε₁ first rises through zero at 2.71 eV, but with an ε₂ of 8.7 that is too damped to count as a plasmon. The lowest zero that is sharp, or has little loss, is the plasmon at 14.81 eV.", "Up to 8 eV, the mean ε₂ of the transitions between bands has a local peak of 13 at 3.9 eV. For light polarised along c, the ε₂ of the transitions between bands is already over 1 at 0.3 eV, the lowest energy that is looked at, so no onset is given. A clear window, in which it stays under 1 just above the plasmon, is looked for only where the plasmon lies under 5 eV.", "At 633 nm, by axis, ε is −2.5 + 17i across c and −8.4 + 10i along c. Depending on the polarisation, it reflects 54% across c and 64% along c, a contrast of 11 points by the unrounded values.", "Between 0.5 and 5 eV, a small sphere of it in water absorbs with its most prominent peak at 2.63 eV, where its cross-section for each volume is 27 μm² per μm³ and ε is −1.6 + 8.3i for the polarisation that absorbs most. By 5 eV that cross-section has risen further, to 68. The sphere's plasmon needs ε₁ near −3.5 and a small ε₂.", "From 3.33 eV to 3.64 eV, ε₁ is negative for one polarisation and positive for another, and that is the widest of several such stretches. But to count as hyperbolic it has to be larger in size than ε₂ in both, and no such range is 0.05 eV wide. Within that stretch it comes nearest at 3.48 eV, where ε is −0.64 + 12i across c and 3.3 + 9.1i along c.", "The remaining notes are on the crystal's structure and ground state.", "The crystal lies 68 meV per atom above another structure of this formula, one built by analogy with a form of ErCu₃Ga₂, in space group Cmmm."]}, "run_times": {"this_property": ["Our DFT code, r²SCAN single point with independent-particle optics (6 atoms, 891 k-points, 34 empty bands): 15 min on 4 vCPUs (AMD EPYC)."]}}